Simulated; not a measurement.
{"series": "SiBr2I2*, on the clean faces of conductors", "what_changes": "the face", "about": "These values are gathered from the members' own records, and the series may have further members that aren't given here. A pair of members is compared in the methods that have both. The methods disagree on it if two put it in opposite orders, each by more than any stated margin, and it's otherwise too close to tell if one is within that margin. Signs are counted likewise. A percentage is null where the mean size is within the margin. Agreement between methods doesn't show that they're right.", "quantities": [{"quantity": "the energy of SiBr2I2(g) → SiBr2I2*, in eV", "methods_and_checks": ["Plane-wave PAW DFT. rev-vdW-DF2 made the structures and vibrations, from starts that learned potentials proposed, and r²SCAN+rVV10, optB88-vdW and RPBE are single points on those structures. optB88-vdW is close kin to rev-vdW-DF2, so their agreement shows little, and RPBE has no dispersion, so it binds large fragments too weakly. A star marks what is adsorbed. Each fragment is alone in its cell on a clean face, where a film that grows is crowded and rough. Energies are electronic, with no zero-point energy unless they say so. Against 9 binding energies of H, O and small molecules on Ru, Rh and Ir, derived from measurements, the mean absolute error was 0.33 eV (29% of the mean size) in rev-vdW-DF2, 0.49 (43%) in r²SCAN+rVV10, 0.33 (29%) in optB88-vdW and 0.29 (25%) in RPBE. In rev-vdW-DF2, all of them were too strong. RPBE's error is mostly that of NH₃ and two alkanes, which it binds too weakly or not at all. In rev-vdW-DF2, 7 differences between them of over 0.2 eV (0.61 on average) were 25% off, and 100% had the right sign. So rev-vdW-DF2 missed our pass mark (0.2 eV and 25%, with differences under 50% off and 85% right in sign). Trends between faces are barely tested. No measured case had a halogen, a precursor or a large ligand, or was on Mo or a compound."], "members": [{"member": "C49-TiSi₂(021)", "note": "In DFT 2 of its 5 starts didn't stay whole, and the lowest of those became SiBr2I* + I*, so this minimum may be a high and short-lived one, whose energy is no guide to how strongly the face binds it.", "rev-vdW-DF2": -0.57, "r²SCAN+rVV10": -0.56, "optB88-vdW": -0.69, "RPBE": 0.28}, {"member": "C54-TiSi₂(111)", "rev-vdW-DF2": -0.68, "r²SCAN+rVV10": -0.64, "optB88-vdW": -0.76, "RPBE": 0.39}, {"member": "HfSi(210)", "note": "In DFT 1 of its 3 starts didn't stay whole, and the lowest of those became SiBr2I* + I*, so this minimum may be a high and short-lived one, whose energy is no guide to how strongly the face binds it.", "rev-vdW-DF2": -3.22, "r²SCAN+rVV10": -3.03, "optB88-vdW": -3.32, "RPBE": -1.27}, {"member": "Mo₃Si(110)", "rev-vdW-DF2": -2.34, "r²SCAN+rVV10": -2.24, "optB88-vdW": -2.35, "RPBE": -0.76}, {"member": "Mo₅Si₃(110)", "rev-vdW-DF2": -2.48, "r²SCAN+rVV10": -2.42, "optB88-vdW": -2.44, "RPBE": -0.62}, {"member": "NbSi₂(10-12)", "rev-vdW-DF2": -0.78, "r²SCAN+rVV10": -0.74, "optB88-vdW": -0.84, "RPBE": 0.33}, {"member": "TaSi₂(10-12)", "rev-vdW-DF2": -0.67, "r²SCAN+rVV10": -0.65, "optB88-vdW": -0.73, "RPBE": 0.41}, {"member": "TiSi(210)", "note": "In DFT 1 of its 5 starts didn't stay whole, and the lowest of those became SiBr2* + 2 I*, so this minimum may be a high and short-lived one, whose energy is no guide to how strongly the face binds it.", "rev-vdW-DF2": -2.22, "r²SCAN+rVV10": -2.05, "optB88-vdW": -2.27, "RPBE": -0.6}, {"member": "ZrSi₂(021)", "note": "In DFT 3 of its 5 starts didn't stay whole, and the lowest of those became SiBr2I* + I*, so this minimum may be a high and short-lived one, whose energy is no guide to how strongly the face binds it.", "rev-vdW-DF2": -0.87, "r²SCAN+rVV10": -0.74, "optB88-vdW": -0.96, "RPBE": 0.13}, {"member": "hexagonal MoSi₂(10-11)", "rev-vdW-DF2": -0.68, "r²SCAN+rVV10": -0.69, "optB88-vdW": -0.81, "RPBE": 0.31}, {"member": "tetragonal MoSi₂(110)", "rev-vdW-DF2": -2.98, "r²SCAN+rVV10": -2.84, "optB88-vdW": -3.0, "RPBE": -1.31}, {"member": "tetragonal MoSi₂(112)", "r²SCAN+rVV10": -1.74, "optB88-vdW": -1.95, "RPBE": -0.59}, {"member": "tetragonal WSi₂(112)", "note": "It has a pose 0.62 eV lower in rev-vdW-DF2 that counts as broken, though its Si–I distance is only 3.15 Å, so its energy depends on where a bond is taken to end. In DFT 1 of its 7 starts didn't stay whole, and the lowest of those became SiBr2I* + I*, so this minimum may be a high and short-lived one, whose energy is no guide to how strongly the face binds it.", "r²SCAN+rVV10": -1.11, "optB88-vdW": -1.36, "RPBE": 0.06}]}]}